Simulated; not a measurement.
{"material": "amorphous SiO₂/largely crystalline HfO₂ with an oxide layer of 50% Ga and 50% Li", "family": "dipole layers between amorphous silica and largely crystalline hafnia", "design": {"dopant": "Li", "codopant": "Ga", "share": 50}, "added_cations_1e14_per_cm2": {"Ga": 3.63, "Li": 3.63}, "method": "Learned potentials made this structure. NEP89 quenched the two films, and PET-MAD relaxed them, and then, with every mass set to 25 u, melted the middle of the stack at 5000 K, held it at 3200 K for 4.5 ps, cooled it to 1400 K in 9 ps and then to 100 K, and relaxed it. r²SCAN at 500 eV (PAW, Γ point, dipole correction) then relaxed it for up to 12 steps, towards 0.12 eV/Å. Atoms tagged 0 stayed where the potentials put them, and those tagged 2 moved as one body. The undoped stacks' and crystalline oxides' values were calculated beforehand in the DFT code, with the same PAW files. A threshold shift is the vacuum step of a blank, which is the same stack with a layer of HfO₂, less this stack's.", "check_against_measurements": "This method missed its check: for six elements, differences between mean shifts were 0.32 V off, where 0.25 was allowed and predicting no change gives 0.44. That supports a large change's direction, and not its size. The other quantities are unchecked. No measured shift was compared for Ga. No measured shift was compared for Li.", "limits": "There is no silicon channel, gate metal or fixed charge, and the layer was put at the interface by hand. The potentials have no explicit long-range electrostatics. PET-MAD's energies favour large dipoles more than r²SCAN's do, so it probably exaggerates differences between layers. The slab's free faces can set its gap. The melt's height is fixed by an assumed volume for each oxide, which the added thickness mostly repeats.", "note": "This is one small glass. Its step scatters from glass to glass by 0.6 to 1.2 V, depending on the layer, so only the mean of many is a prediction. A state's shares are as the DFT code divides it among the atoms, and another division would give other shares.", "zero_of_the_shifts": "The blank only adds HfO₂ to HfO₂, which should shift nothing, yet its vacuum step lies 0.26 ± 0.05 V from that of the stack with no layer, for an unknown cause. So the zero of these shifts is unsure by about that much, and those from the blank were mostly more negative than the measured ones.", "threshold_shift_of_all_cells_V": {"mean": -0.603, "standard_error": 0.082, "cells": 127, "mean_from_the_stack_with_no_layer": -0.336}, "r2SCAN": {"vacuum_step_hafnia_less_silica_eV": -1.044, "slab_gap_eV": 4.027, "highest_filled_state_shares": {"Si": 0.0, "O": 0.93, "Hf": 0.04, "Ga": 0.01, "Li": 0.01}, "lowest_empty_state_shares": {"Si": 0.01, "O": 0.55, "Hf": 0.21, "Ga": 0.19, "Li": 0.03}, "threshold_shift_V": -0.223, "largest_force_left_eV_per_angstrom": 0.06, "dopants": {"Ga": {"effective_coordination_number": 4.14, "oxygen_bond_angstrom": 1.88, "share_of_its_oxygens_on_Si": 0.14, "share_of_its_oxygens_on_Hf": 0.86}, "Li": {"effective_coordination_number": 3.64, "oxygen_bond_angstrom": 1.988, "share_of_its_oxygens_on_Si": 0.43, "share_of_its_oxygens_on_Hf": 0.71}}, "Si_O_Si_bridges": 44, "oxygens_on_one_Si": 8, "O_O_bonds": 0}, "structure_from_the_learned_potentials": {"cell_angstrom": [10.5, 10.5, 28.0], "elements": "Si O Si O O O O O O Si O O Si O O O Si O O O Si O O O Si O O O O O Si O Si Si Si Si Si Si O O O O O Si Si O O O Si O O Si O Si Si O O Si O Si O O O O Si O O O O O Si O O O O Hf O O O O Hf O O Hf O Hf Hf O O O O O Hf O Hf O Hf O Hf Hf Hf O Hf O Hf O Hf O Hf O O Hf O O Hf O Hf O O O O O O Hf Hf Hf Hf O O O O Hf O O O O O O O O O Hf O O Ga Ga O Li O O O O Li O O Ga Li Li O Ga", "tags": "1101011001111011100000001111101011110001110010010010100110011011100100011222211212221212111121121112121222112221121122111211122112222222111122121111111111111111", "positions_angstrom": [[8.34, 7.082, 13.398], [8.288, 2.334, 12.977], [9.562, 9.841, 6.515], [10.452, 6.727, 11.146], [8.583, 8.67, 5.907], [10.442, 1.774, 11.629], [1.601, 0.796, 13.224], [3.155, 3.699, 8.07], [9.185, 4.072, 5.81], [4.606, 5.688, 11.059], [2.242, 0.04, 10.451], [0.656, 9.135, 12.078], [7.052, 7.153, 9.558], [2.905, 9.26, 7.803], [4.067, 8.78, 10.242], [6.879, 2.63, 10.594], [2.691, 9.256, 9.461], [1.441, 1.63, 7.506], [7.373, 2.01, 5.99], [2.531, 6.176, 7.52], [7.741, 3.559, 6.441], [5.068, 5.57, 7.8], [2.299, 7.861, 5.58], [6.284, 1.317, 8.261], [1.882, 10.249, 12.05], [1.136, 2.923, 9.739], [9.338, 9.056, 10.319], [5.936, 6.106, 10.185], [7.56, 0.276, 11.505], [8.574, 0.166, 7.532], [8.026, 9.269, 11.286], [7.752, 3.458, 8.097], [4.344, 8.551, 11.873], [7.456, 2.269, 9.138], [4.991, 3.319, 13.157], [7.133, 1.766, 11.989], [7.122, 0.737, 7.005], [2.515, 6.272, 5.903], [0.587, 4.054, 7.526], [3.1, 9.305, 12.631], [5.654, 1.906, 12.65], [3.455, 5.564, 9.919], [2.121, 0.061, 5.602], [1.067, 1.28, 5.937], [9.216, 5.704, 10.93], [4.037, 5.784, 5.426], [10.129, 0.573, 5.603], [1.41, 8.264, 9.684], [3.575, 5.255, 8.354], [0.416, 9.106, 7.027], [4.531, 4.287, 11.894], [7.108, 8.424, 6.606], [9.621, 4.168, 10.812], [5.492, 5.781, 6.24], [1.964, 9.177, 6.477], [6.878, 8.387, 10.589], [5.584, 9.117, 12.744], [1.657, 3.068, 8.242], [7.347, 8.009, 8.166], [10.158, 2.678, 10.366], [8.396, 6.245, 9.657], [6.373, 9.893, 6.447], [4.274, 6.922, 12.072], [3.991, 2.93, 14.369], [0.204, 8.281, 10.757], [0.985, 2.749, 5.228], [1.237, 5.369, 5.354], [9.037, 1.901, 9.475], [6.233, 7.219, 5.974], [6.572, 4.59, 5.914], [0.334, 4.105, 5.925], [8.284, 5.856, 12.288], [9.246, 9.344, 17.236], [2.362, 8.271, 20.952], [0.599, 3.337, 22.767], [4.111, 7.157, 21.238], [5.856, 5.75, 20.753], [9.694, 7.018, 14.232], [1.623, 5.935, 14.705], [7.615, 0.53, 22.704], [5.798, 0.737, 18.544], [4.107, 3.341, 22.765], [0.605, 0.528, 22.709], [4.105, 1.906, 21.24], [6.273, 3.867, 16.876], [0.611, 7.154, 21.245], [9.273, 5.729, 18.689], [7.603, 3.34, 22.763], [7.528, 4.58, 18.976], [5.982, 9.305, 18.182], [4.004, 4.308, 18.253], [1.309, 4.556, 17.296], [9.353, 4.49, 22.34], [9.406, 4.093, 17.464], [5.714, 5.382, 18.587], [2.349, 0.494, 20.755], [0.394, 2.769, 17.002], [9.722, 6.726, 16.924], [10.276, 1.759, 13.578], [2.353, 4.489, 22.34], [2.281, 0.871, 18.632], [5.855, 3.022, 20.945], [0.694, 8.357, 17.14], [4.103, 5.781, 22.706], [0.601, 1.904, 21.238], [4.117, 8.589, 22.767], [7.462, 8.296, 17.429], [0.62, 6.729, 19.111], [5.856, 4.491, 22.334], [7.61, 8.59, 22.765], [5.861, 8.274, 20.943], [6.508, 5.29, 15.369], [0.629, 1.904, 18.925], [9.354, 5.75, 20.759], [2.44, 5.696, 18.579], [5.223, 1.476, 16.808], [9.364, 9.742, 22.336], [9.364, 8.272, 20.951], [2.433, 7.061, 17.114], [8.421, 4.877, 15.013], [4.394, 5.201, 15.7], [0.616, 8.586, 22.772], [6.92, 7.048, 14.243], [4.149, 3.101, 16.366], [10.361, 5.44, 15.413], [7.606, 1.906, 21.234], [5.864, 9.739, 22.335], [7.87, 7.182, 19.082], [2.001, 9.558, 18.101], [5.858, 0.497, 20.753], [7.602, 5.782, 22.712], [7.611, 7.157, 21.239], [4.108, 0.53, 22.708], [2.352, 3.018, 20.955], [9.359, 0.496, 20.748], [2.347, 5.746, 20.757], [4.214, 8.148, 15.257], [8.905, 1.762, 16.663], [4.197, 6.797, 19.08], [2.379, 2.021, 16.891], [0.605, 5.779, 22.717], [2.362, 9.739, 22.34], [7.392, 1.794, 18.984], [9.353, 3.024, 20.946], [5.831, 8.623, 14.477], [7.821, 3.059, 17.684], [9.597, 0.134, 14.405], [2.745, 9.439, 14.626], [0.223, 3.223, 14.977], [4.081, 1.544, 19.177], [8.397, 8.545, 12.696], [6.209, 4.192, 13.763], [10.454, 8.862, 13.969], [6.379, 6.615, 17.023], [7.104, 9.423, 15.635], [3.17, 6.56, 15.394], [8.012, 4.135, 13.305], [4.026, 8.19, 17.631], [1.152, 8.892, 15.429], [8.646, 0.082, 15.925]]}, "structure_after_r2SCAN": {"cell_angstrom": [10.5, 10.5, 28.0], "elements": "Si O Si O O O O O O Si O O Si O O O Si O O O Si O O O Si O O O O O Si O Si Si Si Si Si Si O O O O O Si Si O O O Si O O Si O Si Si O O Si O Si O O O O Si O O O O O Si O O O O Hf O O O O Hf O O Hf O Hf Hf O O O O O Hf O Hf O Hf O Hf Hf Hf O Hf O Hf O Hf O Hf O O Hf O O Hf O Hf O O O O O O Hf Hf Hf Hf O O O O Hf O O O O O O O O O Hf O O Ga Ga O Li O O O O Li O O Ga Li Li O Ga", "tags": "1101011001111011100000001111101011110001110010010010100110011011100100011222211212221212111121121112121222112221121122111211122112222222111122121111111111111111", "positions_angstrom": [[8.438, 7.12, 13.36], [8.353, 2.336, 12.965], [9.562, 9.841, 6.515], [10.507, 6.732, 11.101], [8.583, 8.67, 5.907], [10.465, 1.743, 11.591], [1.684, 0.837, 13.173], [3.155, 3.699, 8.07], [9.185, 4.072, 5.81], [4.645, 5.701, 11.043], [2.301, 0.056, 10.416], [0.724, 9.153, 12.047], [7.095, 7.146, 9.552], [2.905, 9.26, 7.803], [4.126, 8.784, 10.212], [6.924, 2.644, 10.594], [2.74, 9.26, 9.452], [1.441, 1.63, 7.506], [7.373, 2.01, 5.99], [2.531, 6.176, 7.52], [7.741, 3.559, 6.441], [5.068, 5.57, 7.8], [2.299, 7.861, 5.58], [6.284, 1.317, 8.261], [1.947, 10.268, 12.014], [1.155, 2.933, 9.74], [9.406, 9.073, 10.282], [5.974, 6.109, 10.166], [7.61, 0.292, 11.462], [8.574, 0.166, 7.532], [8.098, 9.286, 11.255], [7.752, 3.458, 8.097], [4.408, 8.567, 11.843], [7.471, 2.266, 9.134], [5.068, 3.348, 13.129], [7.192, 1.773, 11.981], [7.122, 0.737, 7.005], [2.515, 6.272, 5.903], [0.587, 4.054, 7.526], [3.162, 9.321, 12.592], [5.719, 1.916, 12.652], [3.477, 5.584, 9.916], [2.121, 0.061, 5.602], [1.067, 1.28, 5.937], [9.267, 5.713, 10.895], [4.037, 5.784, 5.426], [10.129, 0.573, 5.603], [1.473, 8.261, 9.675], [3.575, 5.255, 8.354], [0.416, 9.106, 7.027], [4.579, 4.295, 11.864], [7.108, 8.424, 6.606], [9.652, 4.166, 10.807], [5.492, 5.781, 6.24], [1.964, 9.177, 6.477], [6.954, 8.376, 10.588], [5.651, 9.155, 12.69], [1.657, 3.068, 8.242], [7.347, 8.009, 8.166], [10.174, 2.672, 10.351], [8.439, 6.234, 9.619], [6.373, 9.893, 6.447], [4.335, 6.941, 12.057], [4.073, 2.984, 14.347], [0.263, 8.291, 10.737], [0.985, 2.749, 5.228], [1.237, 5.369, 5.354], [9.06, 1.904, 9.444], [6.233, 7.219, 5.974], [6.572, 4.59, 5.914], [0.334, 4.105, 5.925], [8.349, 5.895, 12.252], [9.365, 9.392, 17.161], [2.502, 8.357, 20.878], [0.74, 3.423, 22.693], [4.251, 7.243, 21.165], [5.997, 5.836, 20.679], [9.805, 7.054, 14.173], [1.747, 5.977, 14.635], [7.756, 0.616, 22.63], [5.939, 0.816, 18.479], [4.247, 3.427, 22.691], [0.746, 0.614, 22.636], [4.245, 1.992, 21.166], [6.394, 3.931, 16.825], [0.751, 7.24, 21.171], [9.406, 5.816, 18.619], [7.743, 3.426, 22.689], [7.665, 4.67, 18.9], [6.111, 9.385, 18.121], [4.13, 4.383, 18.2], [1.442, 4.613, 17.237], [9.494, 4.576, 22.266], [9.553, 4.151, 17.423], [5.846, 5.462, 18.521], [2.49, 0.58, 20.681], [0.53, 2.825, 16.954], [9.886, 6.769, 16.853], [10.367, 1.793, 13.546], [2.493, 4.575, 22.266], [2.419, 0.931, 18.58], [5.995, 3.108, 20.871], [0.816, 8.421, 17.069], [4.244, 5.867, 22.632], [0.741, 1.99, 21.164], [4.258, 8.675, 22.693], [7.568, 8.366, 17.355], [0.758, 6.819, 19.042], [5.996, 4.577, 22.26], [7.751, 8.676, 22.691], [6.002, 8.36, 20.87], [6.622, 5.33, 15.305], [0.775, 1.973, 18.873], [9.494, 5.836, 20.686], [2.572, 5.774, 18.506], [5.374, 1.547, 16.74], [9.504, 9.828, 22.262], [9.505, 8.358, 20.878], [2.555, 7.12, 17.034], [8.53, 4.925, 14.943], [4.518, 5.267, 15.653], [0.756, 8.673, 22.698], [7.021, 7.099, 14.204], [4.267, 3.157, 16.336], [10.489, 5.476, 15.343], [7.747, 1.992, 21.16], [6.004, 9.825, 22.261], [8.01, 7.271, 19.007], [2.115, 9.633, 18.031], [5.999, 0.583, 20.679], [7.742, 5.868, 22.638], [7.751, 7.243, 21.166], [4.248, 0.616, 22.635], [2.492, 3.104, 20.881], [9.5, 0.583, 20.675], [2.488, 5.832, 20.683], [4.328, 8.207, 15.204], [9.032, 1.818, 16.608], [4.333, 6.88, 18.999], [2.508, 2.08, 16.844], [0.745, 5.865, 22.643], [2.503, 9.825, 22.267], [7.523, 1.882, 18.918], [9.494, 3.11, 20.873], [5.938, 8.675, 14.418], [7.957, 3.138, 17.617], [9.716, 0.168, 14.362], [2.875, 9.481, 14.57], [0.335, 3.269, 14.924], [4.22, 1.621, 19.1], [8.49, 8.587, 12.667], [6.297, 4.232, 13.697], [10.555, 8.886, 13.929], [6.527, 6.674, 16.953], [7.212, 9.485, 15.563], [3.288, 6.612, 15.316], [8.1, 4.157, 13.257], [4.122, 8.277, 17.543], [1.274, 8.95, 15.362], [8.752, 0.143, 15.872]]}, "run_times": ["melt and quench of 2 cells with the learned potential PET-MAD, 64 runs (160 atoms): 3,092 to 6,317 s each on 4 vCPUs (AMD EPYC, Intel Xeon).", "r²SCAN relaxation, 128 runs (160 atoms): 94 to 675 s each on 16 vCPUs (AMD EPYC, Intel Xeon).", "HSE06 single point, 4 runs (160 atoms): 408 to 799 s each on 16 vCPUs (AMD EPYC, Intel Xeon)."]}